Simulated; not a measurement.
{"molecule": "VO2(OH)", "what": "How hydroxodioxovanadium ionises, takes up an electron and breaks into ions, in the gas", "formula": "HO3V", "ligands": {"OH": "hydroxo"}, "about": "Each species is calculated as one molecule in vacuum, in its lowest form found. Molecules are chosen to fill series, and some have never been made.", "series": ["The ions of MO2(OH), in the gas", "The ions of VO2X, in the gas", "The ions of VOₙ(OH), in the gas", "Ions by the loss of O from MO2(OH), in the gas", "Ions by the loss of O from VO2X, in the gas", "Ions by the loss of OH from MO2(OH), in the gas", "Ions by the loss of X from VO2X, in the gas", "Ions by the loss of OH from VOₙ(OH), in the gas"], "method": {"program": "PySCF 2.15.1, with density fitting. Our own code converges most of its orbitals, by direct minimisation, moves the atoms, and does some of its sums in a faster order.", "structures": "Relaxed in ωB97X-D3(BJ) and def2-TZVP (def2-SVP on C and H past 12 atoms), with core potentials beyond Kr, and with diffuse s and p functions for an anion. Differences of its forces gave the harmonic vibrations. Hirshfeld's charges and spins rest on spherical, spin-restricted Hartree–Fock atoms in their ground configurations, with fractional fillings.", "search": "A neutral's shapes, conformers and spins were searched with the learned potential OrbMol-v2, and then with DFT. Each ion was relaxed in its likely spins, first in def2-SVP, from the neutral's structure, from forms that the potential proposed and, with up to 8 atoms, from stretched and bent ones. It's the lowest form that any start reached, even if its bonds changed. Other isomers weren't searched for, and may lie lower.", "energies": "Differences of single points on those structures, with all electrons and scalar relativity (X2C), in x2c-TZVPPall with diffuse s, p and d functions (on H, x2c-TZVPall with a diffuse s). Each electronic state is the lowest found in ωB97X-D3(BJ), and the other methods start from it. Open shells are unrestricted, and so is a singlet where that was found to lower it. The main method is ωB97M-V, whose VV10 term is added after convergence, and B2GP-PLYP is a double hybrid. Each species has the spin that is lowest in ωB97M-V, unless all three other functionals put another lower. PBE0, and r²SCAN more so, tend to spread a hole or an extra electron too widely, which makes such ions too stable. An anion counts only if it holds its electron, in ωB97M-V and at its own structure, since the energy of one that doesn't depends on the basis.", "CCSD(T)": "On BHandHLYP's determinant of the same state, in x2c-QZVPPall with diffuse s to f functions (on H, x2c-TZVPPall with diffuse s and p). The empty orbitals are cut to the natural ones with fillings over about 10⁻⁴, and MP2 adds the rest. The valence is correlated, with the outer core of groups 1 to 12 and the filled d shell of groups 13 and 14. It isn't extrapolated to a complete basis.", "shared_terms": "Every method's value includes the same spin–orbit shift, from two-component X2C with Boettger's screening, in a split-valence basis, with 30% exact and 70% non-collinear Slater exchange, whose spin part is scaled where a transition metal's spin would otherwise change. In tests that scaling itself lowered a state by up to 0.14 eV (2% of an ionisation energy), and which states had it isn't recorded. The shift can also miss much of a degenerate level's lowering, which matters most in small radicals of heavy metals. Adiabatic values and thresholds are for 0 K, with the same unscaled zero-point energies. Vertical ones have none. An affinity is positive where the anion lies below the neutral.", "neutrals_whose_search_was_refined_in_PBE0-D3(BJ)_in_dft": ["OH"]}, "checks_against_measurements": ["On 24 measured vertical ionisation energies of transition metals' compounds (d⁰ and d¹⁰ halides and oxides, metallocenes and two carbonyls), ωB97M-V is off by a mean of 0.22 eV (2.3%), which passes the limit of 5% that was set beforehand, as do its trends. It had no case like this one, so this counts as unchecked.", "On 23 measured adiabatic ionisation energies of transition metals' compounds (small oxides, carbonyls, Cp compounds and three monofluorides), ωB97M-V is off by a mean of 0.22 eV (2.9%), which passes the limit of 5% that was set beforehand, as do its trends. It had no case like this one, so this counts as unchecked.", "On 36 measured adiabatic electron affinities of transition metals' compounds (mostly oxides and carbonyls, with only two halides), ωB97M-V is off by a mean of 0.20 eV (9.8%), which passes the limit of 12% that was set beforehand, as do its trends. It had no case like this one, so this counts as unchecked.", "On 14 measured vertical detachment energies (two thirds of them of metal halides' closed-shell anions), ωB97M-V is off by a mean of 0.13 eV (2.7%), but that is too few to judge. It gave no value for 1 more. Its mean signed error is -2.0%, and its largest is 0.22 eV. Its differences between related molecules are 17% off, and 5 of the 5 that are clearly not zero have the right sign. The other methods' mean errors are PBE0-D3(BJ) 11.1% on 14, r²SCAN-D4 15.0% on 14, B2GP-PLYP-D3(BJ) 5.4% on 14, CCSD(T) 1.2% on 14.", "On 16 measured thresholds of dissociative ionisation (of halomethanes, three hydrides and three carbonyls), ωB97M-V is off by a mean of 0.25 eV (2.1%), which passes the limit of 3% that was set beforehand, as do its trends. It had no case like this one, so this counts as unchecked.", "Vertical affinities and the other thresholds have no check of their own."], "check_of_the_search": "120 of these molecules, of up to 25 atoms, were drawn at random and calculated again from other starts, with twice the search. Of 63 main-group ones, 59 kept their ionisation energies and adiabatic affinity within 0.05 eV (about 0.5% of an ionisation energy), and in 1 a value changed by over 0.2 eV or only one search found the ion. Of 57 with a transition metal, 54 kept their ionisation energies and adiabatic affinity within 0.05 eV (about 0.5% of an ionisation energy), and in none a value changed by over 0.2 eV or only one search found the ion.", "check_in_a_second_code": "Psi4 1.11 repeated ωB97M-V's single points for 56 small molecules drawn at random, from its own first guess and with no search for the electronic state. Of 99 adiabatic ionisation energies and affinities, 88 agree within 0.02 eV (about 0.2% of an ionisation energy, or 1% of an affinity), and 9 differ by over 0.1 eV. In 8 of those Psi4's total energies are the higher, as they would be if it stopped in a higher state. The median difference is 0.3 meV. ", "doubts": ["Some of these results are doubtful; see the notes after them."], "ionisation": {"vertical_ionisation_energy": {"eV": {"ωB97M-V": 11.28, "PBE0-D3(BJ)": 11.08, "r²SCAN-D4": 10.94, "B2GP-PLYP-D3(BJ)": 12.18, "CCSD(T)": 11.39}, "agreement": "They agree on its sign, and span 1.24 eV (11% of ωB97M-V's).", "of_which_eV": {"spin–orbit": 0.0}}, "adiabatic_ionisation_energy": {"eV": {"ωB97M-V": 10.67, "PBE0-D3(BJ)": 10.53, "r²SCAN-D4": 10.43, "B2GP-PLYP-D3(BJ)": 11.39, "CCSD(T)": 10.77}, "agreement": "They agree on its sign, and span 0.96 eV (9% of ωB97M-V's).", "of_which_eV": {"zero-point": -0.02, "spin–orbit": 0.0}}, "the_ion's_relaxation_from_the_neutral's_structure_in_ωB97M-V_eV": -0.59, "the_orbital_that_is_emptied_in_ωB97M-V": {"percent_on": {"O 2p": 98}, "rms_radius_Å": 1.5, "without_that_electron_it_is_a": "doublet"}}, "attachment": {"vertical_electron_affinity": {"eV": {"ωB97M-V": 2.24, "PBE0-D3(BJ)": 2.18, "r²SCAN-D4": 1.98, "B2GP-PLYP-D3(BJ)": 1.47, "CCSD(T)": 1.92}, "agreement": "They agree on its sign, and span 0.77 eV (34% of ωB97M-V's).", "of_which_eV": {"spin–orbit": 0.0}}, "adiabatic_electron_affinity": {"eV": {"ωB97M-V": 2.61, "PBE0-D3(BJ)": 2.51, "r²SCAN-D4": 2.32, "B2GP-PLYP-D3(BJ)": 1.91, "CCSD(T)": 2.34}, "agreement": "They agree on its sign, and span 0.70 eV (27% of ωB97M-V's).", "of_which_eV": {"zero-point": 0.04, "spin–orbit": 0.0}}, "anion's_vertical_detachment_energy": {"eV": {"ωB97M-V": 2.91, "PBE0-D3(BJ)": 2.81, "r²SCAN-D4": 2.51, "B2GP-PLYP-D3(BJ)": 1.89, "CCSD(T)": 2.43}, "agreement": "They agree on its sign, and span 1.02 eV (35% of ωB97M-V's).", "of_which_eV": {"spin–orbit": 0.0}}, "the_ion's_relaxation_from_the_neutral's_structure_in_ωB97M-V_eV": -0.33, "the_extra_electron's_orbital_in_the_relaxed_anion_in_ωB97M-V": {"percent_on": {"V 3d": 70, "V 4s": 17, "O 2p": 12}, "rms_radius_Å": 1.2, "without_that_electron_it_is_a": "singlet"}}, "breaking": {"a_threshold_is": "The least energy that an electron has to bring, for two parts at rest in their lowest forms. An ion can appear later than that, since no barrier or rate of breaking is calculated, and attachment happens only at the molecule's resonances, which aren't calculated either. A negative threshold means that the step gives out energy. To break a bond into neutrals or an ion pair, an electron usually has to excite the molecule first, which can take several eV more than the energy given. Only the breaks that are listed were calculated, and another, such as one within a ligand or the loss of H2 or HX, may need less.", "breaks": [{"parts": [{"species": "VO(OH)", "name": "hydroxooxovanadium", "spins": {"VO(OH)": "triplet", "VO(OH)⁺": "doublet", "VO(OH)⁻": "quartet"}, "in_ωB97M-V_eV": {"adiabatic ionisation energy": 8.17, "adiabatic electron affinity": 1.21}}, {"species": "O", "name": "oxygen atom", "spins": {"O": "triplet", "O⁺": "quartet", "O⁻": "doublet"}, "in_ωB97M-V_eV": {"adiabatic ionisation energy": 13.79, "adiabatic electron affinity": 1.47}}], "thresholds": [{"bond dissociation energy at 0 K": "VO2(OH) → VO(OH) + O", "eV": {"ωB97M-V": 5.25, "PBE0-D3(BJ)": 5.35, "r²SCAN-D4": 6.28, "B2GP-PLYP-D3(BJ)": 6.33, "CCSD(T)": 6.06}, "agreement": "They agree on its sign, and span 1.08 eV (21% of ωB97M-V's).", "of_which_eV": {"zero-point": -0.13, "spin–orbit": 0.0}}, {"dissociative ionisation": "e⁻ + VO2(OH) → VO(OH)⁺ + O + 2 e⁻", "eV": {"ωB97M-V": 13.42, "PBE0-D3(BJ)": 13.47, "r²SCAN-D4": 14.03, "B2GP-PLYP-D3(BJ)": 14.13, "CCSD(T)": 13.99}, "agreement": "They agree on its sign, and span 0.71 eV (5% of ωB97M-V's).", "of_which_eV": {"zero-point": -0.1, "spin–orbit": 0.0}, "dissociation_energy_of_VO2(OH)⁺_into_these_in_ωB97M-V_eV": 2.75}, {"dissociative ionisation": "e⁻ + VO2(OH) → VO(OH) + O⁺ + 2 e⁻", "eV": {"ωB97M-V": 19.04, "PBE0-D3(BJ)": 19.18, "r²SCAN-D4": 19.97, "B2GP-PLYP-D3(BJ)": 19.97, "CCSD(T)": 19.56}, "agreement": "They agree on its sign, and span 0.93 eV (5% of ωB97M-V's).", "of_which_eV": {"zero-point": -0.13, "spin–orbit": 0.0}, "dissociation_energy_of_VO2(OH)⁺_into_these_in_ωB97M-V_eV": 8.37}, {"dissociative attachment": "e⁻ + VO2(OH) → VO(OH)⁻ + O", "eV": {"ωB97M-V": 4.04, "PBE0-D3(BJ)": 4.0, "r²SCAN-D4": 4.78, "B2GP-PLYP-D3(BJ)": 5.13, "CCSD(T)": 4.73}, "agreement": "They agree on its sign, and span 1.13 eV (28% of ωB97M-V's).", "of_which_eV": {"zero-point": -0.15, "spin–orbit": 0.0}, "dissociation_energy_of_VO2(OH)⁻_into_these_in_ωB97M-V_eV": 6.65}, {"dissociative attachment": "e⁻ + VO2(OH) → VO(OH) + O⁻", "eV": {"ωB97M-V": 3.78, "PBE0-D3(BJ)": 3.98, "r²SCAN-D4": 4.8, "B2GP-PLYP-D3(BJ)": 4.95, "CCSD(T)": 4.67}, "agreement": "They agree on its sign, and span 1.17 eV (31% of ωB97M-V's).", "of_which_eV": {"zero-point": -0.13, "spin–orbit": 0.0}, "dissociation_energy_of_VO2(OH)⁻_into_these_in_ωB97M-V_eV": 6.39}, {"ion pair": "e⁻ + VO2(OH) → VO(OH)⁺ + O⁻ + e⁻", "eV": {"ωB97M-V": 11.95, "PBE0-D3(BJ)": 12.1, "r²SCAN-D4": 12.54, "B2GP-PLYP-D3(BJ)": 12.76, "CCSD(T)": 12.59}, "agreement": "They agree on its sign, and span 0.81 eV (7% of ωB97M-V's).", "of_which_eV": {"zero-point": -0.1, "spin–orbit": 0.0}}]}, {"parts": [{"species": "VO2", "name": "vanadium dioxide", "spins": {"VO2": "doublet", "VO2⁺": "singlet", "VO2⁻": "triplet"}, "in_ωB97M-V_eV": {"adiabatic ionisation energy": 8.77, "adiabatic electron affinity": 1.93}}, {"species": "OH", "name": "hydroxyl radical", "spins": {"OH": "doublet", "OH⁺": "triplet", "OH⁻": "singlet"}, "in_ωB97M-V_eV": {"adiabatic ionisation energy": 12.98, "adiabatic electron affinity": 1.7}}], "thresholds": [{"bond dissociation energy at 0 K": "VO2(OH) → VO2 + OH", "eV": {"ωB97M-V": 4.46, "PBE0-D3(BJ)": 4.44, "r²SCAN-D4": 4.73, "B2GP-PLYP-D3(BJ)": 5.04, "CCSD(T)": 4.89}, "agreement": "They agree on its sign, and span 0.60 eV (13% of ωB97M-V's).", "of_which_eV": {"zero-point": -0.16, "spin–orbit": 0.0}}, {"dissociative ionisation": "e⁻ + VO2(OH) → VO2⁺ + OH + 2 e⁻", "eV": {"ωB97M-V": 13.23, "PBE0-D3(BJ)": 13.21, "r²SCAN-D4": 13.28, "B2GP-PLYP-D3(BJ)": 12.82, "CCSD(T)": 13.17}, "agreement": "They agree on its sign, and span 0.46 eV (3% of ωB97M-V's).", "of_which_eV": {"zero-point": -0.14, "spin–orbit": 0.0}, "dissociation_energy_of_VO2(OH)⁺_into_these_in_ωB97M-V_eV": 2.56}, {"dissociative ionisation": "e⁻ + VO2(OH) → VO2 + OH⁺ + 2 e⁻", "eV": {"ωB97M-V": 17.44, "PBE0-D3(BJ)": 17.4, "r²SCAN-D4": 17.73, "B2GP-PLYP-D3(BJ)": 17.97, "CCSD(T)": 17.81}, "agreement": "They agree on its sign, and span 0.57 eV (3% of ωB97M-V's).", "of_which_eV": {"zero-point": -0.2, "spin–orbit": 0.0}, "dissociation_energy_of_VO2(OH)⁺_into_these_in_ωB97M-V_eV": 6.77}, {"dissociative attachment": "e⁻ + VO2(OH) → VO2⁻ + OH", "eV": {"ωB97M-V": 2.53, "PBE0-D3(BJ)": 2.46, "r²SCAN-D4": 2.75, "B2GP-PLYP-D3(BJ)": 3.28, "CCSD(T)": 2.97}, "agreement": "They agree on its sign, and span 0.82 eV (32% of ωB97M-V's).", "of_which_eV": {"zero-point": -0.17, "spin–orbit": 0.0}, "dissociation_energy_of_VO2(OH)⁻_into_these_in_ωB97M-V_eV": 5.13}, {"dissociative attachment": "e⁻ + VO2(OH) → VO2 + OH⁻", "eV": {"ωB97M-V": 2.76, "PBE0-D3(BJ)": 2.87, "r²SCAN-D4": 3.12, "B2GP-PLYP-D3(BJ)": 3.3, "CCSD(T)": 3.11}, "agreement": "They agree on its sign, and span 0.54 eV (20% of ωB97M-V's).", "of_which_eV": {"zero-point": -0.16, "spin–orbit": 0.0}, "dissociation_energy_of_VO2(OH)⁻_into_these_in_ωB97M-V_eV": 5.36}, {"ion pair": "e⁻ + VO2(OH) → VO2⁺ + OH⁻ + e⁻", "eV": {"ωB97M-V": 11.52, "PBE0-D3(BJ)": 11.63, "r²SCAN-D4": 11.67, "B2GP-PLYP-D3(BJ)": 11.08, "CCSD(T)": 11.39}, "agreement": "They agree on its sign, and span 0.59 eV (5% of ωB97M-V's).", "of_which_eV": {"zero-point": -0.13, "spin–orbit": 0.0}}]}], "notes": ["In ωB97M-V the lowest dissociative ionisation here is e⁻ + VO2(OH) → VO2⁺ + OH + 2 e⁻, at 13.23 eV. It's the lowest in the other methods too.", "In ωB97M-V the lowest dissociative attachment here is e⁻ + VO2(OH) → VO2⁻ + OH, at 2.53 eV. It's the lowest in the other methods too."]}, "structures": [{"species": "VO2(OH)", "spin": "singlet", "starts_relaxed": {"by the learned potential": 24, "by DFT": 5}, "in_ωB97X-D3(BJ)": {"parts": [{"part": "V", "count": 1, "Hirshfeld_charge_e": 0.81}, {"part": "O", "count": 2, "distances_Å": {"V–O": 1.574}, "Hirshfeld_charge_e": -0.33}, {"part": "OH", "count": 1, "distances_Å": {"V–O": 1.791}, "Hirshfeld_charge_e": -0.15}], "angles_degrees": {"O–V–O": [113, 119, 121]}, "zero_point_energy_eV": 0.543, "harmonic_wavenumbers_cm⁻¹": "112 248 367 519 606 772 1120 1124 3897", "atoms_Å": "V 0.000 0.000 0.000; O -1.083 1.077 -0.380; O 0.233 -0.120 1.551; O 1.300 -0.378 -1.173; H 2.153 -0.756 -0.943"}}, {"species": "VO2(OH)⁺", "spin": "doublet", "⟨S²⟩_in_ωB97M-V": 0.79, "starts_relaxed": {"by the learned potential": 22, "by DFT": 8}, "in_ωB97X-D3(BJ)": {"parts": [{"part": "V", "count": 1, "Hirshfeld_charge_e": 1.05, "Hirshfeld_spin": -0.17}, {"part": "O", "count": 1, "distances_Å": {"V–O": 1.717}, "Hirshfeld_charge_e": -0.01, "Hirshfeld_spin": 0.95}, {"part": "O", "count": 1, "distances_Å": {"V–O": 1.527}, "Hirshfeld_charge_e": -0.11, "Hirshfeld_spin": 0.21}, {"part": "OH", "count": 1, "distances_Å": {"V–O": 1.698}, "Hirshfeld_charge_e": 0.06, "Hirshfeld_spin": 0.02}], "angles_degrees": {"O–V–O": [103, 113]}, "zero_point_energy_eV": 0.524, "harmonic_wavenumbers_cm⁻¹": "195 244 276 527 616 759 909 1157 3771", "atoms_Å": "V 0.000 0.000 0.000; O -0.926 1.379 -0.434; O 0.511 0.358 1.393; O 1.240 -0.329 -1.111; H 2.212 -0.340 -1.121"}}, {"species": "VO2(OH)⁻", "spin": "doublet", "⟨S²⟩_in_ωB97M-V": 0.76, "starts_relaxed": {"by the learned potential": 22, "by DFT": 7}, "in_ωB97X-D3(BJ)": {"parts": [{"part": "V", "count": 1, "Hirshfeld_charge_e": 0.35, "Hirshfeld_spin": 1.03}, {"part": "O", "count": 2, "distances_Å": {"V–O": 1.637}, "Hirshfeld_charge_e": -0.53, "Hirshfeld_spin": -0.02}, {"part": "OH", "count": 1, "distances_Å": {"V–O": 1.875}, "Hirshfeld_charge_e": -0.3, "Hirshfeld_spin": 0.01}], "angles_degrees": {"O–V–O": [119, 120, 121]}, "zero_point_energy_eV": 0.507, "harmonic_wavenumbers_cm⁻¹": "114 220 315 437 589 625 977 993 3914", "atoms_Å": "V 0.000 0.000 0.000; O -0.664 1.051 -1.065; O -0.807 -0.395 1.366; O 1.680 -0.745 -0.373; H 2.074 -0.468 -1.202"}}], "notes_on_the_results": {"doubts": ["ωB97M-V is 0.89 eV from CCSD(T) for e⁻ + VO2(OH) → VO(OH) + O⁻ (and over 0.35 eV for the anion's vertical detachment energy and 9 more thresholds), so the main value is unsure.", "CCSD(T) is unsure, since its triples move it by 1.46 eV for e⁻ + VO2(OH) → VO(OH) + O⁺ + 2 e⁻ (and over 0.6 eV for the anion's vertical detachment energy and 7 more thresholds).", "The double hybrid lies 0.90 eV outside the other functionals' range for the vertical ionisation energy (and over 0.6 eV for the anion's vertical detachment energy and the adiabatic ionisation energy). Either side may be wrong, as where one determinant describes a species badly.", "In the reference determinant of B2GP-PLYP-D3(BJ), VO2(OH)⁺ is a mixture of spins (⟨S²⟩ is 1.07, against 0.75 for a pure doublet), which makes B2GP-PLYP-D3(BJ) less sure.", "In r²SCAN-D4, VO(OH)⁺ slid away from the electronic state that it started in.", "In the reference determinant of CCSD(T), VO2(OH)⁺ at the neutral's structure is a mixture of spins (⟨S²⟩ is 0.95, against 0.75 for a pure doublet), which makes CCSD(T) and B2GP-PLYP-D3(BJ) less sure."]}, "run_times": ["search over shapes, conformers and spins, with the learned potential OrbMol-v2, 3 runs (3 to 5 atoms): 11 to 22 s each on 4 vCPUs (AMD EPYC).", "ωB97X-D3(BJ) relaxations of a neutral species, with its vibrations, and its single points in four functionals and with spin–orbit coupling, and its ions at that structure, its Hartree–Fock orbitals and its dipole in small fields, in PySCF, 5 runs (1 to 5 atoms): 21 to 794 s each on 4 vCPUs (AMD EPYC).", "CCSD(T) in a quadruple-zeta basis, in PySCF, 12 runs (3 to 5 atoms): 31 to 664 s each on 8 vCPUs (AMD EPYC, Intel Xeon).", "search over the ions' shapes, conformers and spins, with the learned potential OrbMol-v2, 3 runs (3 to 5 atoms): 20 to 34 s each on 4 vCPUs (AMD EPYC).", "ωB97X-D3(BJ) relaxations of a cation, with its vibrations, and its single points in four functionals and with spin–orbit coupling, in PySCF, 5 runs (1 to 5 atoms): 7 to 549 s each on 4 vCPUs (AMD EPYC).", "ωB97X-D3(BJ) relaxations of an anion, with its vibrations, and its single points in four functionals and with spin–orbit coupling, in PySCF, 5 runs (1 to 5 atoms): 10 to 628 s each on 4 vCPUs (AMD EPYC).", "CCSD(T) in a quadruple-zeta basis, in PySCF, 6 runs (1 to 2 atoms): 5 to 10 s each on 4 vCPUs (AMD EPYC).", "a repeat of a neutral's Hartree–Fock orbitals, in PySCF (5 atoms): 17 s on 16 vCPUs (AMD EPYC)."]}